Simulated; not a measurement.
{"formula": "Co3Pt5", "space_group": "P4/mmm", "property": "pair of antisites", "of": {"defect": "Co and Pt on each other's sites", "charge": 0}, "method": {"name": "r²SCAN supercell, relaxed in a fixed cell", "program": "dft", "known_error": "It wasn't checked against measurement; in our tests larger cells changed it by up to 0.52 eV, and may change it by more where the two atoms aren't neighbours or leave their sites."}, "notes": ["Two nearby atoms of unlike elements, from among Co and Pt, were exchanged in a ferromagnetic supercell of 96 atoms that repeats every 9.8 Å, and all atoms were relaxed in the fixed cell.", "An element's sites are numbered in the order in which the structure lists them.", "The values leave out spin–orbit coupling.", "The remaining notes are on the crystal's structure and ground state.", "r²SCAN can give a metal moments that are too large, or that the real one lacks, and can choose the wrong order."], "structure": {"cell": {"a": 2.704, "c": 15.154}, "sites": [["Co", "1a", 0, 0, 0], ["Co", "2h", 0.5, 0.5, 0.3775], ["Pt", "1b", 0, 0, 0.5], ["Pt", "2g", 0, 0, 0.2593], ["Pt", "2h", 0.5, 0.5, 0.1191]], "relaxed_in": "r²SCAN", "starting_structure": "a calculated one from the Alexandria database"}, "values": {"energy_to_exchange_two_nearby_atoms_eV": 0.41}, "ground_state": {"method": "r²SCAN", "program": "dft", "energy_above_hull_meV_per_atom": 0, "magnetic_order": "ferromagnetic"}, "notes_on_the_results": {"notes": ["The cheapest pair is Co2–Pt2 (2.62 Å), whose exchange takes 0.41 eV.", "The mean distance to the atoms that were nearest to each site goes from 2.66 to 2.70 Å with Pt on Co2's site (5 Co and 7 Pt, which end at 2.62 to 2.77 Å) and from 2.73 to 2.69 Å with Co on Pt2's site (9 Pt and 3 Co, which end at 2.55 to 2.83 Å).", "The exchanged atoms' moments: Pt +0.4 μB, against +0.3 on its own site; Co +2.2 μB, against +2.2 on its own site. Each is counted in a sphere whose size follows the atom's shortest bond, so part of a change can come from that. It changes the crystal's net moment by −0.24 μB.", "A learned potential (PET-OMat) gave DFT its first guesses, and found no other low minimum by pushing the atoms around this pair, leaving aside any in which it goes back. Also relaxed: Co2–Pt3 (3.92 Å), 0.12 eV higher; Co1–Pt3 (2.63 Å), 0.15 eV higher; Co1–Pt2 (3.93 Å), 0.21 eV higher; Co2–Pt1 (2.66 Å), 0.28 eV higher; Co1–Pt1 (7.58 Å), 0.52 eV higher. Part of that comparison is only on the relaxation's coarser k-points."]}, "run_times": {"this_property": ["The learned potential PET-OMat, relaxations of a supercell with an antisite pair (96 atoms, 6 defect positions): 34 s on 16 vCPUs (AMD EPYC).", "r²SCAN relaxation in a fixed cell, 7 runs (96 atoms, 15 k-points, spin-polarised): from 7.2 min (5 steps) to 25 min (6 steps) on 16 vCPUs (AMD EPYC), summing to 95 min.", "r²SCAN single point, 20 runs (spin-polarised): from 28 s (8 atoms, 1,620 k-points) to 40 min (96 atoms, 135 k-points) on 16 vCPUs (AMD EPYC), summing to 3.2 h.", "r²SCAN single point (8 atoms, 180 k-points, spin-polarised): 21 s on 4 vCPUs (AMD EPYC).", "r²SCAN single point, 2 runs (96 atoms, 135 k-points, spin-polarised): 60 to 61 min each on 32 vCPUs (Intel Xeon).", "Together these used 141 vCPU-hours.", "Its runs, timed or not, include those on the perfect crystal."]}}